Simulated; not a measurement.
{"formula": "Ca2Cu4Ga3Si", "space_group": "P-4m2", "property": "relaxed structure and formation energy", "method": {"name": "r²SCAN", "program": "dft", "known_error": "On alloys and other crystals with few anions or none in our tests, it missed measured formation enthalpies by 0.05 eV per atom and volumes by 1.5% on average. Its competing phases and elements may have used any of our builds. Put on one zero, their energies agreed within 0.13 meV per atom in nine of ten, but about one magnetic run in fifty ended in another state."}, "notes": ["A learned potential took the relaxation's first steps, and DFT finished it. No distortion of lower symmetry was looked for, except any that an order of spins or orbitals brings, so the crystal may be unstable against one.", "The hull is built from a list of measured and predicted phases of these elements, in the same method. Most of those were relaxed by a learned potential and then loosely by DFT, which in a few left the potential's cell as it was.", "In our tests the cohesive energies of 22 transition metals missed by 0.4 eV per atom on average, and a compound carries its elements' errors in proportion.", "The states at the Fermi level are averaged over about 0.1 eV.", "A label such as Cu1 counts that element's sites, in the structure's order.", "The formation energy is relative to fcc Ca, fcc Cu, α-Ga and diamond Si.", "Our list of phases has no other structure of this formula, so none was compared."], "values": {"formation_energy_eV_per_atom": -0.329, "energy_above_hull_meV_per_atom": 50, "cohesive_energy_eV_per_atom": 3.62, "band_gap_eV": 0.0, "states_at_fermi_level_per_eV_per_atom": 0.39, "unenhanced_sommerfeld_coefficient_mJ_per_K2_per_mol_of_atoms": 0.92, "density_g_per_cm3": 5.57, "volume_Å3_per_atom": 17.04, "magnetic_order": "none", "dimensions_of_bonding": 3, "is_polar": false, "nearest_neighbours_Å": {"Cu–Ga": 2.43, "Cu–Si": 2.43, "Ca–Cu": 3.14}, "neighbours": {"Ca": "8 Cu (4 at 3.14 and 4 at 3.27 Å), 6 Ga (4 at 3.15 and 2 at 3.25 Å) and 2 Si at 3.25 Å", "Cu1 and Cu2": "4 Ga at 2.43 Å, 4 Cu at 2.90 Å and 4 Ca at 3.27 Å [distorted cuboctahedron]", "Cu3": "3 Ga (2 at 2.43 and 1 at 2.46 Å), 2 Si at 2.43 Å and 4 Ca at 3.14 Å", "Ga1": "4 Cu at 2.43 Å, 4 Si at 2.90 Å and 4 Ca at 3.25 Å [distorted cuboctahedron]", "Ga2": "5 Cu (4 at 2.43 and 1 at 2.46 Å) and 4 Ca at 3.15 Å", "Si": "4 Cu at 2.43 Å, 4 Ga at 2.90 Å and 4 Ca at 3.25 Å [distorted cuboctahedron]"}, "shortest_distances_of_other_pairs_Å": {"Ga–Ga": 3.9}, "lowest_mixture_of_other_formulas": [{"formula": "CaGa2", "space_group": "P6_3/mmc", "share_of_atoms": 0.45, "formation_energy_eV_per_atom": -0.601, "structure_is_from": "the Materials Project"}, {"formula": "Cu", "share_of_atoms": 0.3}, {"formula": "CaCu2Si2", "space_group": "I4/mmm", "share_of_atoms": 0.25, "formation_energy_eV_per_atom": -0.432, "structure_is_from": "the Materials Project"}], "energy_above_that_mixture_meV_per_atom": 50}, "structure": {"cell": {"a": 4.099, "c": 10.143}, "sites": [["Ca", "2g", 0, 0.5, 0.2511], ["Cu", "1a", 0, 0, 0], ["Cu", "1b", 0.5, 0.5, 0], ["Cu", "2g", 0, 0.5, 0.6294], ["Ga", "1c", 0.5, 0.5, 0.5], ["Ga", "2g", 0, 0.5, 0.8715], ["Si", "1d", 0, 0, 0.5]], "relaxed_in": "r²SCAN", "before_relaxation": {"source": "a calculated one from the Alexandria database", "space_group": "P-4m2", "cell": {"a": 4.112, "c": 10.363}, "sites": [["Ca", "2g", 0, 0.5, 0.2517], ["Cu", "1a", 0, 0, 0], ["Cu", "1b", 0.5, 0.5, 0], ["Cu", "2g", 0, 0.5, 0.6301], ["Ga", "1c", 0.5, 0.5, 0.5], ["Ga", "2g", 0, 0.5, 0.8682], ["Si", "1d", 0, 0, 0.5]]}}, "notes_on_the_results": {"notes": ["No lower state came from starting with parallel spins."]}, "run_times": {"relaxation_and_ground_state": ["The learned potential PET-MAD, first guess at the structure, which DFT may not use (10 atoms): 14 s on 4 vCPUs (AMD EPYC).", "r²SCAN single point, 5 runs (10 atoms): from 10 s (196 k-points, light settings) to 28 s (576 k-points) on 4 vCPUs (AMD EPYC), summing to 91 s.", "r²SCAN relaxation, 2 runs (10 atoms, 5 steps): 12 s (256 k-points) and 18 s (576 k-points) on 16 vCPUs (AMD EPYC).", "r²SCAN single point with band energies (10 atoms, 256 k-points, bands at 148 k-points): 23 s on 16 vCPUs (Intel Xeon).", "Together these used 21 vCPU-minutes."]}}